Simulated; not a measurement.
{"formula": "Zr2PdCu", "space_group": "P4/mmm", "property": "magnetic ground state among collinear orders", "method": {"name": "r²SCAN", "program": "dft", "known_error": "On metals with no moment on V to Ni or in an f shell in our tests, it told rightly whether a magnet has a net moment or is an antiferromagnet in 4 of 7, gave moments to 7 of 18 that have no magnetic order, and made weak magnets' moments several times too large. Its competing phases and elements may have used any of our builds. Put on one zero, their energies agreed within 0.13 meV per atom in nine of ten, but about one magnetic run in fifty ended in another state."}, "notes": ["The moments are spins alone, and a site's is that within a sphere whose radius is about 0.4 of its atom's shortest bond."], "caution": "Some of these results are doubtful; see the notes after them.", "structure": {"cell": {"a": 4.597, "c": 3.408}, "sites": [["Zr", "2e", 0, 0.5, 0.5], ["Pd", "1a", 0, 0, 0], ["Cu", "1c", 0.5, 0.5, 0]], "relaxed_in": "r²SCAN", "starting_structure": "a calculated one from the Alexandria database"}, "values": {"magnetic_order": "antiferromagnetic", "kind_of_order_is_decided_in_this_method": false, "net_moment_μB_per_formula_unit": 0.0, "site_moments_μB": {"Zr": [0.21, -0.21]}, "list_of_orders": [{"order": "the ground state's order (spins opposed in all of the Zr–Zr pairs at 3.38 Å)", "energy_meV_per_magnetic_atom": -3.1}, {"order": "parallel spins", "energy_meV_per_magnetic_atom": 0}, {"order": "no moments", "energy_meV_per_magnetic_atom": 1.6}]}, "ground_state": {"method": "r²SCAN", "program": "dft", "energy_above_hull_meV_per_atom": 90}, "notes_on_the_results": {"notes": ["By their coarse meshes of k-points, the list's energies can be several meV off.", "The magnetic order is undecided, since the lowest states are too close to rank with confidence. One of them has a net moment of 0.9 μB per formula unit, and the values are for another. Spins are parallel out to 3.25 Å, and opposed in all of the Zr–Zr pairs at 3.41 Å and in none at 4.60 Å. The spins form alternating (001) layers, 3.4 Å apart. DFT often gives a metal weak moments that the real one lacks, so this one's may not be real.", "This is the lowest state found from seven collinear starts. The list's distances and energies, per Zr, are from rougher runs with fewer k-points, on the structure relaxed from parallel spins. With the two compared states relaxed and with the full k-points, this state lies 1.0 meV per Zr below parallel spins."]}}